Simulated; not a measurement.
{"formula": "La2Pd4InSb3", "space_group": "P-4m2", "property": "optical response and colour of a metal", "method": {"name": "r²SCAN", "program": "dft", "known_error": "In our tests on 21 metals, its reflectance near 633 nm missed the measured one by 4 percentage points in the median, but by 19 to 28 in copper, TiN and AuAl₂, and in an earlier test by 38 in VN."}, "notes": ["The spectrum is that of independent particles, without local fields or spin–orbit coupling. The free electrons' damping isn't calculated, but taken as 0.1 eV. The transitions between bands are smeared by 0.1 eV, and their lifetimes, which would smooth peaks and dips, are left out.", "A reflectance is a flat surface's at normal incidence, and the colour is that of its mirror reflection in daylight. They and ε are means over polarisations. The film is free-standing and has that mean ε, and the sunlight is AM1.5G. The sphere is far smaller than the wavelength, and a value for a range is a mean over photon energy.", "r²SCAN misplaces the f levels of La, so the transitions from or to them are unreliable.", "The lowest plasmon is taken as the first energy at which ε₁ rises through zero with an ε₂ under 2, or under 5 if that zero is sharp. The strongest peak of energy loss can lie far higher. Over 8 eV ε₁ often grazes zero, so the plasmon can be many eV wide, and another zero could have counted. Its energy hasn't been tested against measurement."], "structure": {"cell": {"a": 4.537, "c": 11.022}, "sites": [["La", "2g", 0, 0.5, 0.2375], ["Pd", "1a", 0, 0, 0], ["Pd", "1b", 0.5, 0.5, 0], ["Pd", "2g", 0, 0.5, 0.6334], ["In", "1c", 0.5, 0.5, 0.5], ["Sb", "1d", 0, 0, 0.5], ["Sb", "2g", 0, 0.5, 0.8692]], "relaxed_in": "r²SCAN", "starting_structure": "a calculated one from the Alexandria database"}, "values": {"unscreened_plasma_energy_of_free_electrons_eV": 3.99, "least_unscreened_plasma_energy_over_polarisations_eV": 3.31, "polarisation_of_plasmon_and_onset": "across c", "lowest_plasmon_eV": 12.39, "interband_onset_eV": null, "reflectance_percent": {"450 nm": 41, "550 nm": 48, "633 nm": 47, "650 nm": 47}, "permittivity_at_633_nm": {"ε1": 1.5, "ε2": 15}, "interband_ε2": {"0.5 eV": 59, "0.75 eV": 35, "1 eV": 20, "1.25 eV": 13, "1.5 eV": 15, "2 eV": 15, "3 eV": 9.7, "5 eV": 7.8}, "colour_CIELAB": {"L*": 74, "a*": -1, "b*": 7, "C*": 7}, "sunlight_absorbed_by_an_opaque_piece_percent": 47, "daylight_through_a_10_nm_film_percent": 33, "width_of_hyperbolic_range_eV": 0.0, "absorption_of_a_small_sphere_in_water_um2_per_um3": {"400 to 700 nm": 20, "700 to 1350 nm": 8.4}, "mean_interband_ε2_from_800_to_2500_nm": 25}, "ground_state": {"method": "r²SCAN", "program": "dft", "energy_above_hull_meV_per_atom": 12, "magnetic_order": "none"}, "notes_on_the_results": {"notes": ["The free electrons' plasma energy is 3.99 eV (4.3 across c and 3.3 along c). The plasmon is given for light polarised across c, where the crystal conducts best. That polarisation's ε₁ first rises through zero at 1.37 eV, but with an ε₂ of 14 that is too damped to count as a plasmon. The lowest zero that is sharp, or has little loss, is the plasmon at 12.39 eV.", "For light polarised across c, the ε₂ of the transitions between bands is already over 1 at 0.3 eV, the lowest energy that is looked at, so no onset is given. A clear window, in which it stays under 1 just above the plasmon, is looked for only where the plasmon lies under 5 eV.", "At 633 nm, depending on the polarisation, it reflects 49% across c and 45% along c, a contrast of 4 points.", "Between 0.5 and 5 eV, a small sphere of it in water absorbs with its most prominent peak at 1.34 eV, where its cross-section for each volume is 11 μm² per μm³ and ε is −4.1 + 11i for the polarisation that absorbs most. By 5 eV that cross-section has risen further, to 51. The sphere's plasmon needs ε₁ near −3.5 and a small ε₂.", "From 4.82 eV to 5.82 eV, ε₁ is negative for one polarisation and positive for another, and that is the widest of several such stretches. But to count as hyperbolic it has to be larger in size than ε₂ in both, and no such range is 0.05 eV wide. Within that stretch it comes nearest at 5.06 eV, where ε is 1.7 + 7.4i across c and −2.1 + 8.6i along c."]}, "run_times": {"this_property": ["r²SCAN single point with independent-particle optics (10 atoms, 256 k-points, 128-point k-mesh for the optics, 186 bands, k·p interpolation between the k-points): 2.7 min on 4 vCPUs (AMD EPYC)."]}}